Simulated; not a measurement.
{"formula": "IrPtZnGa", "space_group": "F-43m", "property": "Bader charges", "method": {"name": "r²SCAN, with Bader's analysis of the density", "program": "our DFT code", "known_error": "In our tests on over 100 crystals, our DFT code's and VASP's mean charges of an element differed by 0.01 e in the median, and by about 0.3 e at most, in perchlorates, where our DFT code's match a calculation with all the electrons."}, "notes": ["A Bader charge is not an oxidation state: in a salt it's usually smaller, and in an alloy it also counts how the atoms share the space.", "Our own script averages the atoms' charges, and gives any maximum of the density on a bond between two like atoms of a non-metal or metalloid to those atoms.", "Electrons between the atoms, as in an electride, count as an atom's unless the density has a maximum there.", "The values leave out spin–orbit coupling."], "values": {"mean_charges_e": {"Ir": -0.79, "Pt": -0.78, "Zn": 0.68, "Ga": 0.89}, "mean_basin_volumes_Å3": {"Ir": 18.3, "Pt": 18.0, "Zn": 9.6, "Ga": 10.1}}, "structure": {"cell": {"a": 6.07}, "sites": [["Ir", "4a", 0, 0, 0], ["Pt", "4b", 0.5, 0.5, 0.5], ["Zn", "4c", 0.25, 0.25, 0.25], ["Ga", "4d", 0.75, 0.75, 0.75]], "relaxed_in": "r²SCAN", "starting_structure": "a calculated one from the Alexandria database"}, "ground_state": {"method": "r²SCAN", "program": "our DFT code", "energy_above_hull_meV_per_atom": 85, "magnetic_order": "none"}, "run_times": {"this_property": ["Our DFT code, r²SCAN single point with Bader charges (4 atoms, 16×16×16 k-mesh): 20 s on 4 vCPUs (Intel Xeon)."]}}